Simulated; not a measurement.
{"formula": "PbFe12O19", "space_group": "P6_3/mmc", "property": "a calculation that gave no result", "of": "relaxed structure and ground state", "method": {"name": "vdW-DF3-opt2", "program": "VASP 6.6.1", "in_general": "The crystal is relaxed with density functional theory in VASP, a plane-wave PAW code, using vdW-DF3-opt2, a nonlocal van der Waals functional, with spin. DFT starts from a learned potential's guess (PET-MAD or PET-OMat) where that lies near the starting structure, and from the starting structure too where the guess goes far. A few collinear magnetic orders are tried wherever a moment survives, and the relaxation keeps the starting symmetry unless such an order lowers it. All this is at 0 K, for perfectly ordered crystals, without zero-point energy, spin–orbit coupling or a Hubbard U. VASP gives the energies, forces and stresses, and our own optimiser moves the atoms and the cell, with the stress corrected for the finite cutoff."}, "notes": ["Its times may leave out other runs that it had begun."], "structure": {"relaxed_in": null, "starting_structure": "a calculated one from the Materials Project", "before_relaxation": {"space_group": "P6_3/mmc", "cell": {"a": 5.966, "c": 23.222}, "sites": [["Pb", "2c", "1/3", "2/3", 0.25], ["Fe", "2a", 0, 0, 0], ["Fe", "2b", 0, 0, 0.25], ["Fe", "4f", "1/3", "2/3", 0.5269], ["Fe", "4f", "1/3", "2/3", 0.6909], ["Fe", "12k", 0.1678, 0.3356, 0.1085], ["O", "4e", 0, 0, 0.1522], ["O", "4f", "1/3", "2/3", 0.0562], ["O", "6h", 0.8174, 0.6348, 0.25], ["O", "12k", 0.1518, 0.3036, 0.5505], ["O", "12k", 0.4976, 0.9952, 0.1498]]}}, "notes_on_the_results": {"notes": ["It was stopped before it finished."]}, "run_times": {"this_calculation": ["The learned potential PET-OMat, first guess at the structure, which DFT may not use (64 atoms): 9 s on 4 vCPUs (Intel Xeon).", "VASP, vdW-DF3-opt2 single point (64 atoms, 9 k-points, spin-polarised, light settings): 21 min on 32 vCPUs (Intel Xeon).", "The learned potential PET-OMat, finite-difference Hessian to precondition DFT's relaxation (64 atoms): 13 s on 4 vCPUs (Intel Xeon).", "VASP, vdW-DF3-opt2 relaxation, unfinished (64 atoms, 50 k-points, spin-polarised): 10 h on 32 vCPUs (AMD EPYC).", "Together these used 331 vCPU-hours."]}}